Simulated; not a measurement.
{"formula": "Ba2Pd4SnBi3", "space_group": "P-4m2", "property": "Bader charges", "method": {"name": "r²SCAN+rVV10, with Bader's analysis of the density", "program": "our DFT code", "known_error": "In our tests on over 100 crystals, our DFT code's and VASP's mean charges of an element differed by 0.01 e in the median, and by about 0.3 e at most, in perchlorates, where our DFT code's match a calculation with all the electrons."}, "notes": ["Sites are numbered by element in the order of the structure's list, and are given only where an element's atoms differ by 0.05 e or more.", "A Bader charge is not an oxidation state: in a salt it's usually smaller, and in an alloy it also counts how the atoms share the space.", "Our own script averages the atoms' charges, and gives any maximum of the density on a bond between two like atoms of a non-metal or metalloid to those atoms.", "Electrons between the atoms, as in an electride, count as an atom's unless the density has a maximum there.", "The values leave out spin–orbit coupling."], "values": {"mean_charges_e": {"Ba": 1.28, "Pd": -0.66, "Sn": 0.16, "Bi": -0.03}, "charges_of_unlike_sites_e": {"Pd1": -0.54, "Pd2": -0.54, "Pd3": -0.77, "Bi1": 0.03, "Bi2": -0.06}, "mean_basin_volumes_Å3": {"Ba": 26.8, "Pd": 23.2, "Sn": 25.0, "Bi": 27.9}}, "structure": {"cell": {"a": 4.832, "c": 10.932}, "sites": [["Ba", "2g", 0, 0.5, 0.2438], ["Pd", "1a", 0, 0, 0], ["Pd", "1b", 0.5, 0.5, 0], ["Pd", "2g", 0, 0.5, 0.6223], ["Sn", "1c", 0.5, 0.5, 0.5], ["Bi", "1d", 0, 0, 0.5], ["Bi", "2g", 0, 0.5, 0.8759]], "relaxed_in": "r²SCAN+rVV10", "starting_structure": "a calculated one from the Alexandria database"}, "ground_state": {"method": "r²SCAN+rVV10", "program": "our DFT code", "energy_above_hull_meV_per_atom": 29, "magnetic_order": "none"}, "run_times": {"this_property": ["Our DFT code, r²SCAN+rVV10 single point with Bader charges (10 atoms, 384 k-points): 60 s on 4 vCPUs (AMD EPYC)."]}}